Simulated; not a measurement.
{"formula": "Y3CuSiS7", "space_group": "P6_3", "property": "band gap", "method": {"name": "HSE06, without phonons or spin–orbit coupling, but for the values that name the coupling", "program": "dft", "known_error": "In our tests on 80 compounds of Cu or Ag, HSE06 missed the measured gap by 0.35 eV on average, and was usually too narrow."}, "notes": ["HSE06's band edges were sought on its k-mesh, at points where the ground state's bands lie at or near their edges, and where its own levels pointed to a narrower gap. So a place that symmetry doesn't fix is usually taken from those bands, and is only rough.", "Coordinates of k are in the reciprocal axes of the conventional cell."], "structure": {"cell": {"a": 9.889, "c": 5.702}, "sites": [["Y", "6c", 0.1285, 0.3573, 0], ["Cu", "2a", 0, 0, 0.4549], ["Si", "2b", "1/3", "2/3", 0.5889], ["S", "2b", "1/3", "2/3", 0.2207], ["S", "6c", 0.0936, 0.2564, 0.4714], ["S", "6c", 0.1074, 0.5839, 0.7375]], "relaxed_in": "r²SCAN", "starting_structure": "a calculated one from the Materials Project"}, "values": {"band_gap_eV": 2.74, "gap_type": "indirect", "valence_top_at": "near k = (0, 0, 0.25)", "conduction_bottom_at": "K", "least_direct_gap_eV": 2.96, "least_direct_gap_at": "near k = (0.32, 0.24, 0)", "band_gap_with_spin_orbit_eV": 2.72}, "ground_state": {"method": "r²SCAN", "program": "dft", "energy_above_hull_meV_per_atom": 0, "band_gap_eV": 2.06, "magnetic_order": "none"}, "notes_on_the_results": {"notes": ["The gap with spin–orbit coupling is HSE06's, less the 0.02 eV that the coupling takes from the gap in r²SCAN on this structure."]}, "run_times": {"this_property": ["HSE06 single point with band energies (24 atoms, 36 k-points, bands at 2 k-points): 4.8 min on 16 vCPUs (AMD EPYC).", "r²SCAN+SOC single point with band energies (24 atoms, 36 k-points, with a search for the band edges over many further k-points): 7.0 min on 16 vCPUs (AMD EPYC).", "Together these used 3.1 vCPU-hours.", "Of these, the runs added for a study of the band edges with spin–orbit coupling (methods run: r²SCAN+SOC) used 1.9 vCPU-hours.", "A calculation may also rest on runs that weren't added for it."]}}